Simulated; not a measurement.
{"formula": "MnNiCuZn", "space_group": "F-43m", "property": "optical response and colour of a metal", "method": {"name": "r²SCAN", "program": "dft", "known_error": "In our tests on 21 metals, its reflectance near 633 nm missed the measured one by 4 percentage points in the median, but by 19 to 28 in copper, TiN and AuAl₂, and in an earlier test by 38 in VN."}, "notes": ["The spectrum is that of independent particles, without local fields or spin–orbit coupling. The free electrons' damping isn't calculated, but taken as 0.1 eV. The transitions between bands are smeared by 0.1 eV, and their lifetimes, which would smooth peaks and dips, are left out.", "A reflectance is a flat surface's at normal incidence, and the colour is that of its mirror reflection in daylight. They and ε are means over polarisations. The film is free-standing and has that mean ε, and the sunlight is AM1.5G. The sphere is far smaller than the wavelength, and a value for a range is a mean over photon energy. The dip is the lowest clear local minimum from 390 to 750 nm, and its place is only rough.", "r²SCAN puts the filled d bands of Cu too high, so any transitions from them begin too low, in a true metal by some tenths of an eV. These are the figures of the magnetic order that is given, and can change much with that order. The plasma energy and colour can be far off if the moments are false.", "The lowest plasmon is taken as the first energy at which ε₁ rises through zero with an ε₂ under 2, or under 5 if that zero is sharp. The strongest peak of energy loss can lie far higher. Over 8 eV ε₁ often grazes zero, so the plasmon can be many eV wide, and another zero could have counted. Its energy hasn't been tested against measurement.", "The remaining notes are on the crystal's structure and ground state.", "r²SCAN can give a metal moments that are too large, or that the real one lacks, and can choose the wrong order."], "structure": {"cell": {"a": 5.816}, "sites": [["Mn", "4a", 0, 0, 0], ["Ni", "4c", 0.25, 0.25, 0.25], ["Cu", "4d", 0.75, 0.75, 0.75], ["Zn", "4b", 0.5, 0.5, 0.5]], "relaxed_in": "r²SCAN", "starting_structure": "a calculated one from the Alexandria database"}, "values": {"unscreened_plasma_energy_of_free_electrons_eV": 7.28, "lowest_plasmon_eV": 14.13, "interband_onset_eV": null, "reflectance_percent": {"450 nm": 49, "550 nm": 51, "633 nm": 56, "650 nm": 59}, "permittivity_at_633_nm": {"ε1": -5.4, "ε2": 11}, "dip_in_reflectance": {"wavelength_nm": 420, "reflectance_percent": 43}, "interband_ε2": {"0.5 eV": 39, "0.75 eV": 22, "1 eV": 8.1, "1.25 eV": 12, "1.5 eV": 9.9, "2 eV": 10, "3 eV": 9.9, "5 eV": 5.6}, "plasmonic_quality_−ε1/ε2_at_633_nm": 0.5, "colour_CIELAB": {"L*": 77, "a*": 0, "b*": 2, "C*": 2}, "sunlight_absorbed_by_an_opaque_piece_percent": 32, "daylight_through_a_10_nm_film_percent": 34, "absorption_of_a_small_sphere_in_water_um2_per_um3": {"400 to 700 nm": 23, "700 to 1350 nm": 5.3}, "mean_interband_ε2_from_800_to_2500_nm": 16}, "ground_state": {"method": "r²SCAN", "program": "dft", "energy_above_hull_meV_per_atom": 51, "magnetic_order": "ferromagnetic"}, "notes_on_the_results": {"notes": ["With the transitions between bands, the lowest plasmon lies at 14.13 eV, where the mean ε₁ rises through zero and ε₂, with the free electrons' part, is 1.1.", "Up to 8 eV, the mean ε₂ of the transitions between bands has a local peak of 13 at 2.4 eV. It is already over 1 at 0.3 eV, the lowest energy that is looked at, so no onset is given. A clear window, in which it stays under 1 just above the plasmon, is looked for only where the plasmon lies under 5 eV.", "The absorption of a small sphere of it in water has no strong, clear peak between 0.5 and 5 eV, but rises to 87 μm² per μm³ by 5 eV. The sphere's plasmon needs ε₁ near −3.5 and a small ε₂."]}, "run_times": {"this_property": ["r²SCAN single point with independent-particle optics (4 atoms, 16×16×16 k-mesh, 63 bands, k·p interpolation between the k-points, spin-polarised): 2.2 min on 4 vCPUs (Intel Xeon)."]}}